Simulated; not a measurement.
{"material": "amorphous Hf₀.₇Ti₀.₃O₁.₄₅N₀.₃₆ on monolayer WSe₂", "family": "amorphous insulators on monolayer channels", "design": {"channel": "WSe2", "host": "Hf", "guest": "Ti", "share": 0.3, "nitrogen": 0.2}, "what": "one periodic stack of amorphous Hf₀.₇Ti₀.₃O₁.₄₅N₀.₃₆ and monolayer WSe₂, with two interfaces", "formula": "Hf30Ti13W12H8N16O66Se24", "method": "A stack is periodic, with one perfect trigonal prismatic sheet of 12 formula units between the two faces of a film of the insulator. The film was melted and quenched alone by the learned potential PET-MAD, with every mass set to 25 u, and four hydrogens on each face, which extra anions balance (two H₂O in an oxide). Restraints kept it within 21 Å, the anions apart, and each hydrogen on an anion near its face. That potential, with D3's dispersion, laid the sheet on the film and set the stack's height. Then r²SCAN+rVV10 relaxed its atoms for up to about eight steps at Γ, and r²SCAN at one other k-point lined up the sheet and the film's middle by the potentials at their atoms. The insulator's edges are medians over 6 cells of the glass alone, which PET-MAD quenched and r²SCAN relaxed. They are from PBE0 with 1/ε∞ of exact exchange, in one snapshot of PET-MAD's zero-point and 300 K vibrations. The sheet is cut from the 2H crystal, as r²SCAN+rVV10 relaxes that. Its edges are the free sheet's in HSE06, each moved as spin–orbit coupling moves r²SCAN's. The code is our DFT code, but for the crystal, the spin–orbit shifts and the glass's ε∞, which are VASP's.", "check_against_measurements": {"summary": "This method failed its check, against 20 barriers for holes by photoemission on MoS₂ and WS₂ of one or more layers. A change of insulator was 1.31 eV off (root mean square), where 0.5 was allowed and predicting no change gives 1.28. The values were 1.0 eV off, and the worst, one each of TiO₂ and ZnO, 2.5 eV. Three changes of channel on silica were 0.95 eV off, against 0.57. Six conduction edges by internal photoemission were from 0.4 eV too low to 1.4 eV too high. These figures are from before hydrogen was tethered to the anions in the melt. The channel's gap, which the barrier for electrons subtracts, is unchecked, as are the density, the permittivity and the bonds.", "properties": {}}, "caveats": ["The barriers rest on the dipoles of the film's faces, which the potential and the assumed amount of hydrogen set, and the standard errors leave that out. The potential feels no long-range field, and nothing keeps a film unpolarised. So a stack's barriers are for the film's middle, between faces whose own can differ by 2 eV. An insulator that is grown on a sheet may meet it quite differently, and its screening of the sheet's gap isn't included.", "A stack has a gap if r²SCAN gives it over 0.3 eV at its one k-point. The others are averaged in, and the mean is unsound if they are the majority.", "By our own rule, a cell is partly crystallised if its cations' strongest Bragg peak is over half a perfect crystal's. Glassy ones have 0.15 to 0.4 of it, and some lie between.", "The hybrid's gaps of these glasses can miss those of real films by about 2 eV either way. Silica's is 9.9 eV against a measured 8.9 (Afanas'ev and Stesmans, 2000).", "The quick quench leaves defects in some films, such as molecules of water, or silicon with under four anions."], "this_stack": {"electron_barrier_ev": 0.919, "hole_barrier_ev": 1.412, "r2scan_gap_at_one_k_point_ev": 1.978}, "mean_of_all_stacks": {"electron_barrier_ev": 0.679, "hole_barrier_ev": 1.654, "percent_with_a_gap": 100.0}, "partly_crystallised": false, "strongest_bragg_peak_of_the_cations": 0.363, "closest_pair_across_without_hydrogen": {"atoms": "Se–O", "angstrom": 2.85}, "hydrogens_on_no_anion": 0, "oxygens_with_two_or_more_hydrogens": 0, "quench_ps": 14.1, "structure_from_learned_potential": {"lattice_angstrom": [[11.424, 0.0, 0.0], [-5.712, 9.894, 0.0], [0.0, 0.0, 22.951]], "sites_fractional": [["W", 0.1807, 0.6871, 0.0723], ["Se", 0.8456, 0.3524, 0.0007], ["Se", 0.8452, 0.354, 0.1467], ["W", 0.3464, 0.02, 0.0741], ["Se", 0.0127, 0.6872, 0.0002], ["Se", 0.014, 0.6863, 0.1434], ["W", 0.1787, 0.1872, 0.0736], ["Se", 0.8481, 0.8555, 0.0002], ["Se", 0.8446, 0.8516, 0.1454], ["W", 0.346, 0.5211, 0.071], ["Se", 0.0109, 0.1884, 0.003], ["Se", 0.0115, 0.1869, 0.1459], ["W", 0.5121, 0.8528, 0.0721], ["Se", 0.1772, 0.5195, 0.9999], ["Se", 0.1821, 0.5216, 0.1449], ["W", 0.5144, 0.3537, 0.0722], ["Se", 0.1806, 0.0214, 0.0022], ["Se", 0.1788, 0.0205, 0.1462], ["W", 0.6802, 0.687, 0.0715], ["Se", 0.3452, 0.3515, 0.0001], ["Se", 0.3492, 0.3565, 0.1432], ["W", 0.845, 0.0192, 0.0738], ["Se", 0.5141, 0.6877, 0.9983], ["Se", 0.5126, 0.6858, 0.1438], ["W", 0.6797, 0.1871, 0.0738], ["Se", 0.3459, 0.8554, 0.0004], ["Se", 0.3467, 0.8525, 0.1455], ["W", 0.8455, 0.5191, 0.0726], ["Se", 0.5129, 0.1853, 0.0014], ["Se", 0.513, 0.1877, 0.146], ["W", 0.0123, 0.8539, 0.073], ["Se", 0.6801, 0.5193, 0.9994], ["Se", 0.6796, 0.5211, 0.1447], ["W", 0.012, 0.3551, 0.0741], ["Se", 0.6802, 0.0211, 0.001], ["Se", 0.6772, 0.0181, 0.1456], ["N", 0.199, 0.5793, 0.6374], ["O", 0.6133, 0.9218, 0.8269], ["O", 0.0068, 0.6948, 0.6445], ["O", 0.8454, 0.0025, 0.4312], ["Hf", 0.2095, 0.5263, 0.5445], ["Hf", 0.6522, 0.9638, 0.3995], ["O", 0.9505, 0.3562, 0.8301], ["O", 0.844, 0.2476, 0.425], ["Hf", 0.2082, 0.7511, 0.6853], ["O", 0.6355, 0.8152, 0.3508], ["Hf", 0.0365, 0.1449, 0.5696], ["O", 0.9517, 0.9466, 0.5428], ["Hf", 0.0668, 0.0728, 0.7219], ["Hf", 0.9541, 0.4877, 0.6416], ["Hf", 0.7196, 0.0831, 0.5548], ["O", 0.9633, 0.2064, 0.3436], ["Ti", 0.9476, 0.5222, 0.802], ["N", 0.1967, 0.1787, 0.7836], ["Hf", 0.9296, 0.7428, 0.7321], ["O", 0.6558, 0.5001, 0.4814], ["O", 0.6021, 0.0073, 0.4816], ["O", 0.6442, 0.169, 0.88], ["Ti", 0.9863, 0.1899, 0.4264], ["N", 0.8645, 0.1059, 0.849], ["Ti", 0.2605, 0.3412, 0.4599], ["Ti", 0.2432, 0.1769, 0.3197], ["N", 0.1881, 0.869, 0.5165], ["O", 0.1716, 0.4249, 0.7589], ["O", 0.0713, 0.9277, 0.4333], ["O", 0.4131, 0.629, 0.561], ["Hf", 0.5049, 0.8542, 0.7483], ["O", 0.6838, 0.1603, 0.7478], ["N", 0.719, 0.9388, 0.724], ["Hf", 0.1488, 0.5712, 0.4023], ["N", 0.4803, 0.6506, 0.7969], ["N", 0.1976, 0.2643, 0.3825], ["O", 0.2938, 0.5479, 0.3578], ["Hf", 0.6276, 0.3072, 0.7204], ["O", 0.7373, 0.6886, 0.7074], ["O", 0.4358, 0.1144, 0.54], ["O", 0.0081, 0.5638, 0.7276], ["Hf", 0.8542, 0.8308, 0.4688], ["O", 0.4981, 0.3953, 0.5683], ["O", 0.6477, 0.7331, 0.4642], ["Ti", 0.555, 0.7618, 0.8626], ["O", 0.426, 0.9608, 0.7893], ["O", 0.2304, 0.6695, 0.4823], ["O", 0.2278, 0.9193, 0.639], ["N", 0.1058, 0.3954, 0.4573], ["N", 0.9183, 0.698, 0.2767], ["O", 0.1172, 0.6233, 0.8414], ["O", 0.3749, 0.7431, 0.8752], ["O", 0.7333, 0.8041, 0.8575], ["O", 0.967, 0.902, 0.6616], ["Hf", 0.2688, 0.5724, 0.8252], ["Hf", 0.7523, 0.8457, 0.6459], ["Ti", 0.9128, 0.3711, 0.4909], ["N", 0.8696, 0.7086, 0.4025], ["O", 0.2157, 0.3515, 0.5573], ["O", 0.1427, 0.7445, 0.3825], ["Ti", 0.7964, 0.9422, 0.8016], ["Ti", 0.5022, 0.1445, 0.374], ["Hf", 0.0714, 0.2582, 0.8243], ["Ti", 0.1512, 0.3638, 0.329], ["Hf", 0.5653, 0.5889, 0.5306], ["O", 0.9139, 0.1989, 0.5204], ["O", 0.4005, 0.5169, 0.4632], ["N", 0.8566, 0.0608, 0.6176], ["Hf", 0.4259, 0.0309, 0.6215], ["Hf", 0.5652, 0.3017, 0.5072], ["N", 0.214, 0.297, 0.2705], ["O", 0.2926, 0.7086, 0.7564], ["O", 0.5701, 0.5351, 0.3614], ["O", 0.1038, 0.1552, 0.4799], ["O", 0.1408, 0.8325, 0.7512], ["O", 0.3698, 0.0266, 0.4269], ["O", 0.2009, 0.1015, 0.5737], ["O", 0.5344, 0.7232, 0.6756], ["O", 0.9586, 0.5239, 0.4459], ["O", 0.6311, 0.8821, 0.5849], ["O", 0.9398, 0.9088, 0.7743], ["O", 0.4516, 0.8079, 0.4165], ["Ti", 0.0409, 0.7276, 0.471], ["O", 0.7793, 0.4297, 0.3337], ["Hf", 0.2694, 0.1437, 0.8562], ["O", 0.6994, 0.6954, 0.5876], ["O", 0.4477, 0.2044, 0.6645], ["O", 0.4085, 0.1864, 0.322], ["O", 0.0359, 0.4497, 0.3342], ["Hf", 0.3443, 0.2908, 0.6236], ["Hf", 0.7108, 0.5103, 0.3947], ["O", 0.4578, 0.2697, 0.871], ["Hf", 0.8084, 0.1362, 0.6869], ["Hf", 0.4969, 0.6499, 0.3903], ["N", 0.3645, 0.4449, 0.674], ["N", 0.4215, 0.877, 0.6719], ["Hf", 0.3785, 0.8812, 0.4799], ["Hf", 0.2325, 0.0603, 0.4873], ["O", 0.6036, 0.2937, 0.42], ["Ti", 0.1869, 0.4175, 0.6802], ["N", 0.6354, 0.1054, 0.347], ["O", 0.2219, 0.9582, 0.8697], ["O", 0.5566, 0.4167, 0.7489], ["O", 0.0054, 0.4748, 0.5569], ["Hf", 0.0382, 0.8277, 0.355], ["Ti", 0.7676, 0.2207, 0.8212], ["Hf", 0.2522, 0.8335, 0.8224], ["O", 0.3701, 0.2613, 0.4715], ["O", 0.7582, 0.3766, 0.7952], ["O", 0.4108, 0.8772, 0.5637], ["Hf", 0.8277, 0.2876, 0.3437], ["O", 0.8911, 0.6435, 0.8064], ["O", 0.9735, 0.3299, 0.6663], ["O", 0.1087, 0.1478, 0.8951], ["O", 0.1174, 0.0024, 0.3107], ["O", 0.6495, 0.1248, 0.6282], ["N", 0.9224, 0.7189, 0.5217], ["O", 0.9571, 0.153, 0.7469], ["O", 0.737, 0.2874, 0.5261], ["Hf", 0.0537, 0.857, 0.5857], ["Ti", 0.4606, 0.774, 0.6137], ["Hf", 0.5329, 0.5686, 0.7266], ["O", 0.2138, 0.4085, 0.871], ["O", 0.1378, 0.2162, 0.6543], ["O", 0.7611, 0.4108, 0.6622], ["H", 0.8726, 0.5974, 0.2884], ["H", 0.2085, 0.2989, 0.2264], ["H", 0.8419, 0.7159, 0.2662], ["H", 0.9696, 0.7085, 0.2387], ["H", 0.8322, 0.0801, 0.8911], ["H", 0.5658, 0.0826, 0.8697], ["H", 0.0325, 0.058, 0.9001], ["H", 0.5423, 0.2709, 0.8759]]}, "structure_after_r2scan": {"lattice_angstrom": [[11.424, 0.0, 0.0], [-5.712, 9.894, 0.0], [0.0, 0.0, 22.951]], "sites_fractional": [["W", 0.2201, 0.7449, 0.0714], ["Se", 0.8838, 0.4104, 0.9994], ["Se", 0.8831, 0.412, 0.1462], ["W", 0.3864, 0.0773, 0.0725], ["Se", 0.0512, 0.7442, 0.999], ["Se", 0.053, 0.7453, 0.143], ["W", 0.2185, 0.2467, 0.0727], ["Se", 0.8847, 0.9112, 0.999], ["Se", 0.8849, 0.91, 0.1452], ["W", 0.3833, 0.5762, 0.0714], ["Se", 0.0497, 0.2479, 0.0015], ["Se", 0.0481, 0.2444, 0.1444], ["W", 0.5509, 0.9112, 0.0715], ["Se", 0.2154, 0.576, 0.9993], ["Se", 0.2198, 0.5794, 0.1453], ["W", 0.5501, 0.4104, 0.0721], ["Se", 0.2212, 0.0806, 0.0008], ["Se", 0.2187, 0.0784, 0.1448], ["W", 0.7196, 0.744, 0.0718], ["Se", 0.3838, 0.4101, 0.9985], ["Se", 0.3853, 0.4126, 0.1452], ["W", 0.8829, 0.0759, 0.0725], ["Se", 0.553, 0.7435, 0.9993], ["Se", 0.5514, 0.7437, 0.1438], ["W", 0.7184, 0.2442, 0.073], ["Se", 0.3852, 0.9114, 0.9982], ["Se", 0.3855, 0.9104, 0.145], ["W", 0.8832, 0.5767, 0.0719], ["Se", 0.5529, 0.2443, 0.0003], ["Se", 0.5512, 0.2444, 0.1457], ["W", 0.0513, 0.9121, 0.0716], ["Se", 0.7169, 0.5758, 0.9986], ["Se", 0.7167, 0.5769, 0.1446], ["W", 0.0501, 0.4138, 0.0734], ["Se", 0.7184, 0.0783, 0.9994], ["Se", 0.7165, 0.0758, 0.1454], ["N", 0.1911, 0.564, 0.6381], ["O", 0.6004, 0.8955, 0.8286], ["O", 0.998, 0.679, 0.6427], ["O", 0.8308, 0.9827, 0.4352], ["Hf", 0.2042, 0.5092, 0.544], ["Hf", 0.6408, 0.9437, 0.4011], ["O", 0.9403, 0.3513, 0.8337], ["O", 0.8303, 0.2304, 0.4266], ["Hf", 0.1996, 0.7355, 0.6839], ["O", 0.6257, 0.7986, 0.3504], ["Hf", 0.0271, 0.1279, 0.5701], ["O", 0.9431, 0.9316, 0.5423], ["Hf", 0.0617, 0.0559, 0.7239], ["Hf", 0.9464, 0.4733, 0.6409], ["Hf", 0.71, 0.0683, 0.5559], ["O", 0.9602, 0.1876, 0.3502], ["Ti", 0.9427, 0.5163, 0.8029], ["N", 0.1841, 0.1645, 0.7875], ["Hf", 0.9169, 0.7259, 0.7288], ["O", 0.6483, 0.4852, 0.4818], ["O", 0.5912, 0.9902, 0.4829], ["O", 0.6162, 0.1524, 0.8737], ["Ti", 0.9695, 0.1705, 0.4319], ["N", 0.8438, 0.0971, 0.8449], ["Ti", 0.2538, 0.3246, 0.4572], ["Ti", 0.2444, 0.1627, 0.3163], ["N", 0.1811, 0.8546, 0.5147], ["O", 0.1588, 0.414, 0.7603], ["O", 0.0582, 0.91, 0.4335], ["O", 0.4052, 0.6121, 0.5626], ["Hf", 0.491, 0.8365, 0.7512], ["O", 0.6739, 0.1498, 0.7479], ["N", 0.7069, 0.9236, 0.7243], ["Hf", 0.1421, 0.556, 0.4013], ["N", 0.4664, 0.6334, 0.7941], ["N", 0.2165, 0.2552, 0.3792], ["O", 0.2873, 0.5322, 0.3582], ["Hf", 0.6184, 0.293, 0.7168], ["O", 0.7261, 0.6704, 0.7055], ["O", 0.4304, 0.0957, 0.5387], ["O", 0.0004, 0.5571, 0.7277], ["Hf", 0.8433, 0.8108, 0.4694], ["O", 0.491, 0.3816, 0.5696], ["O", 0.6363, 0.7143, 0.4635], ["Ti", 0.552, 0.7355, 0.8618], ["O", 0.4142, 0.942, 0.7963], ["O", 0.2195, 0.6514, 0.4822], ["O", 0.2191, 0.9015, 0.6359], ["N", 0.0992, 0.3769, 0.4557], ["N", 0.9045, 0.6829, 0.277], ["O", 0.1162, 0.6229, 0.8435], ["O", 0.3816, 0.696, 0.8895], ["O", 0.7354, 0.7913, 0.8569], ["O", 0.9564, 0.8848, 0.6605], ["Hf", 0.261, 0.5614, 0.8293], ["Hf", 0.7418, 0.8311, 0.6456], ["Ti", 0.902, 0.3554, 0.4918], ["N", 0.8592, 0.6909, 0.4027], ["O", 0.2062, 0.3334, 0.5584], ["O", 0.1317, 0.7267, 0.3814], ["Ti", 0.7867, 0.9286, 0.8015], ["Ti", 0.4955, 0.1287, 0.3736], ["Hf", 0.0542, 0.2461, 0.8239], ["Ti", 0.1476, 0.3445, 0.3316], ["Hf", 0.5546, 0.572, 0.5307], ["O", 0.9047, 0.1823, 0.5202], ["O", 0.3901, 0.5014, 0.4644], ["N", 0.8464, 0.0468, 0.6179], ["Hf", 0.4162, 0.0145, 0.6207], ["Hf", 0.5567, 0.2869, 0.5085], ["N", 0.2034, 0.279, 0.2695], ["O", 0.2787, 0.6991, 0.7589], ["O", 0.5622, 0.5169, 0.3615], ["O", 0.0958, 0.1411, 0.4783], ["O", 0.1325, 0.8342, 0.7452], ["O", 0.3599, 0.0109, 0.4257], ["O", 0.1913, 0.0841, 0.5725], ["O", 0.5254, 0.7056, 0.6752], ["O", 0.9508, 0.5057, 0.4457], ["O", 0.6198, 0.8689, 0.5861], ["O", 0.9258, 0.8912, 0.7716], ["O", 0.4416, 0.7895, 0.4176], ["Ti", 0.0337, 0.7093, 0.4713], ["O", 0.7726, 0.4092, 0.3361], ["Hf", 0.2454, 0.1342, 0.8645], ["O", 0.6943, 0.6857, 0.5846], ["O", 0.4365, 0.1876, 0.6634], ["O", 0.4112, 0.1747, 0.3187], ["O", 0.0303, 0.4284, 0.3345], ["Hf", 0.332, 0.2738, 0.6222], ["Hf", 0.7021, 0.4921, 0.3954], ["O", 0.4347, 0.2649, 0.8797], ["Hf", 0.7989, 0.1205, 0.6885], ["Hf", 0.49, 0.6326, 0.3904], ["N", 0.3511, 0.4253, 0.6746], ["N", 0.4126, 0.8629, 0.6732], ["Hf", 0.3702, 0.8665, 0.4805], ["Hf", 0.2226, 0.044, 0.4851], ["O", 0.5922, 0.275, 0.4219], ["Ti", 0.1756, 0.4011, 0.6826], ["N", 0.6283, 0.0876, 0.3485], ["O", 0.2039, 0.9496, 0.8696], ["O", 0.5485, 0.4009, 0.7478], ["O", 0.9995, 0.4563, 0.5571], ["Hf", 0.0288, 0.8119, 0.3552], ["Ti", 0.7549, 0.2179, 0.8214], ["Hf", 0.2261, 0.8271, 0.8172], ["O", 0.3625, 0.2458, 0.4741], ["O", 0.7549, 0.3727, 0.7904], ["O", 0.3959, 0.8557, 0.5645], ["Hf", 0.8214, 0.2686, 0.3445], ["O", 0.8911, 0.6404, 0.8071], ["O", 0.9626, 0.316, 0.6684], ["O", 0.0741, 0.1291, 0.8964], ["O", 0.1163, 0.9878, 0.3115], ["O", 0.6398, 0.1109, 0.6288], ["N", 0.9156, 0.7005, 0.5219], ["O", 0.9502, 0.1363, 0.7459], ["O", 0.7295, 0.2734, 0.5277], ["Hf", 0.0447, 0.8423, 0.5852], ["Ti", 0.4501, 0.758, 0.615], ["Hf", 0.5208, 0.5513, 0.7258], ["O", 0.2016, 0.3905, 0.8708], ["O", 0.1279, 0.1966, 0.6548], ["O", 0.7537, 0.4009, 0.66], ["H", 0.8695, 0.5823, 0.2859], ["H", 0.1679, 0.2615, 0.2278], ["H", 0.8203, 0.6913, 0.272], ["H", 0.9514, 0.704, 0.2374], ["H", 0.8066, 0.0719, 0.8865], ["H", 0.5405, 0.0691, 0.8571], ["H", 0.9965, 0.0395, 0.9005], ["H", 0.515, 0.257, 0.8776]]}, "definitions": "The barrier for holes is the channel's valence edge less the insulator's, and that for electrons is the insulator's conduction edge less the channel's. By our own rule, the glass's valence edge passes over one filled level for every 20 anions, which in oxides usually puts it 0.2 to 0.7 eV under the highest, and with nitrogen can put it further. Its conduction edge passes over up to as many empty levels that are spread over fewer than ten atoms.", "run_times": ["r²SCAN and HSE06 on the channel in our DFT code, 2 runs (3 to 12 atoms): 24 to 45 s each on 16 vCPUs (AMD EPYC, Intel Xeon).", "melt, quench and vibrations of the glass with PET-MAD, 6 runs (104 atoms): 2,166 to 2,610 s each on 4 vCPUs (AMD EPYC).", "r²SCAN relaxation of the glass in our DFT code, 6 runs (104 atoms): 320 to 1,186 s each on 16 vCPUs (AMD EPYC, Intel Xeon).", "levels of the glass in our DFT code, once with HSE06 and twice with dielectric-dependent PBE0, 6 runs (104 atoms): 427 to 773 s each on 16 vCPUs (AMD EPYC, Intel Xeon).", "melt and quench of the film with PET-MAD, 16 runs (133 atoms): 2,144 to 3,457 s each on 4 vCPUs (AMD EPYC).", "relaxation of the sheet on the film with PET-MAD and D3, 16 runs (169 atoms): 366 to 717 s each on 4 vCPUs (AMD EPYC).", "r²SCAN+rVV10 relaxation of the stack in our DFT code, 16 runs (169 atoms): 132 to 255 s each on 16 vCPUs (AMD EPYC, Intel Xeon)."]}